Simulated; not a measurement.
{"formula": "C24H38Br2NiO2P2", "space_group": "P-1", "property": "refractive index and optical absorption", "method": {"name": "r²SCAN+rVV10 by independent particles, moved to HSE06's gap, without excitons, local fields, phonons or spin–orbit coupling", "program": "dft"}, "notes": ["The onsets rest on HSE06's gap, which is too narrow in such crystals, and leave out excitons, which lower a real edge and so take back much of that error, or reverse it. In our two tests, that gap lay 0.3 and 0.4 eV above the measured edge of absorption.", "Coordinates of k are in the reciprocal axes of the conventional cell."], "caution": "Some of these results are doubtful; see the notes after them.", "structure": {"cell": {"a": 8.089, "b": 8.588, "c": 10.797, "alpha": 108.75, "beta": 94.29, "gamma": 114.22}, "sites": [["Ni", "1a", 0, 0, 0], ["H", "2i", -0.0081, 0.852, 0.3406], ["H", "2i", 0.0941, 0.4135, 0.8826], ["H", "2i", 0.1099, 0.7222, 0.0785], ["H", "2i", 0.1263, 0.6538, 0.215], ["H", "2i", 0.1171, 0.7407, 0.4567], ["H", "2i", 0.1952, 0.7659, 0.8602], ["H", "2i", 0.2627, 0.159, 0.3881], ["H", "2i", 0.2789, 0.5452, 0.3965], ["H", "2i", 0.2774, 0.2244, 0.6405], ["H", "2i", 0.3211, 0.0643, 0.2379], ["H", "2i", 0.336, 0.9864, 0.3695], ["H", "2i", 0.341, 0.3444, 0.8966], ["H", "2i", 0.3632, 0.5763, 0.8015], ["H", "2i", 0.3823, 0.0811, 0.6446], ["H", "2i", 0.4058, 0.4669, 0.5714], ["H", "2i", 0.386, 0.6908, 0.0517], ["H", "2i", 0.441, 0.1669, 1.0096], ["H", "2i", 0.4961, 0.0673, 0.8576], ["H", "2i", 0.5151, 0.3243, 0.7207], ["C", "2i", 0.0474, 0.6996, 0.1613], ["C", "2i", 0.0541, 0.8776, 0.2578], ["C", "2i", 0.1507, 0.7665, 0.6616], ["C", "2i", 0.1747, 0.7058, 0.5315], ["C", "2i", 0.2168, 0.7197, 0.7596], ["C", "2i", 0.255, 0.0316, 0.317], ["C", "2i", 0.2655, 0.5972, 0.4989], ["C", "2i", 0.3087, 0.6116, 0.7256], ["C", "2i", 0.3347, 0.2108, 0.8381], ["C", "2i", 0.3334, 0.5503, 0.5961], ["C", "2i", 0.3777, 0.2088, 0.7023], ["C", "2i", 0.479, 0.1859, 0.9188], ["P", "2i", 0.0909, 0.0444, 0.8204], ["O", "2i", 0.0523, 0.8671, 0.6834], ["Br", "2i", 0.1982, 0.3065, 0.1273]], "relaxed_in": "r²SCAN+rVV10", "starting_structure": "a measured one from the Crystallography Open Database"}, "values": {"refractive_index_at_long_wavelengths": 1.73, "electronic_permittivity": 2.98, "refractive_index_at_589_nm": 1.76, "refractive_index_at_589_nm_by_polarisation": {"at 46° from a": 1.68, "at 19° from b": 1.77, "at 28° from c": 1.82}, "birefringence_at_long_wavelengths": 0.131, "birefringence_at_589_nm": 0.147, "abbe_number": 31, "onset_of_direct_absorption_at_1_per_μm_eV": 4.22, "onset_above_band_gap_eV": 0.61, "onset_of_direct_absorption_at_10_per_μm_eV": 4.25, "direct_absorption_at_589_nm_per_μm": 0, "efficiency_of_an_ideal_solar_cell_0.5_μm_thick_by_direct_absorption_percent": 0.0}, "ground_state": {"method": "r²SCAN+rVV10", "program": "dft", "energy_above_hull_meV_per_atom": 111, "magnetic_order": "none"}, "notes_on_the_results": {"notes": ["The shift to HSE06's gap, of 1.70 eV, is probably set by d or f levels. It would then be false for the other transitions, and this spectrum far from the real one.", "Every transition is moved up by 1.70 eV, which makes the least direct gap 3.65 eV, as in HSE06. The band gap in HSE06 is 3.60 eV, and without phonons nothing is absorbed between the two.", "The transition across r²SCAN+rVV10's least direct gap, at the zone-boundary point k = (0, 0.5, 0), is forbidden or nearly so: its Kane energy 2|p|²/m is under 0.01 eV. The first transition at that point whose mean Kane energy is 1 eV or more lies 2.77 eV higher.", "Direct absorption that is under 1 per μm, but can still matter in a thick piece, begins at the least direct gap of 3.65 eV.", "Some polarisation reaches 1 per μm at 4.21 eV, but from 4.80 to 5.14 eV none does, and only at 5.29 eV do they all. The first polarisation lies at 27° from c and the last at 27° from c, 1° apart. In between, the strongest absorption falls back to 0.00 per μm, at 4.96 eV.", "Up to 11 eV, the mean ε₂, smoothed by 0.1 eV, has 6 peaks, of which the lowest in energy and the most prominent are 1.4 at 4.3 eV, 3.5 at 6.5 eV, 3.2 at 7.1 eV and 1.6 at 9.3 eV.", "A weaker band lies below the main absorption, and the onset at 1 per μm may be either's.", "If this gap lies between the filled and the empty d levels of Ni, HSE06 may overstate it, since in pyrite it sets such levels over 1 eV farther apart than GW does (Zhang and Jiang, 2021, Front. Chem. 9, 747972). The onsets would then be too high, and the index too low.", "The remaining notes are on the crystal's structure and ground state.", "Its volume ends 5% smaller than in the measured structure from which it began. The calculation leaves out thermal and zero-point expansion.", "In our tests on crystals of molecules, so narrow a gap in r²SCAN+rVV10 was typically 40 to 50% narrower than HSE06's."], "on_the_method": {"known_error": "In our test on pyrite, in which so large a shift was set by d levels, this method put the edge of absorption over 1 eV too high."}}, "run_times": {"this_property": ["HSE06 single point with band energies (69 atoms, 18 k-points, bands at 6 k-points): 57 s on 32 vCPUs (Intel Xeon).", "r²SCAN+rVV10 single point with independent-particle optics (69 atoms, 36 k-points, 257 bands, k·p interpolation between the k-points): 1.9 min on 16 vCPUs (Intel Xeon).", "r²SCAN+rVV10 single point with independent-particle optics (69 atoms, 36 k-points, 1 k-point for the optics, 93 empty bands): 69 s on 16 vCPUs (Intel Xeon).", "Together these used 80 vCPU-minutes."]}}